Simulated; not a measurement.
{"formula": "Pt9In2Al", "space_group": "P4/mmm", "property": "relaxed structure and formation energy", "method": {"name": "r²SCAN", "program": "our DFT code", "known_error": "On alloys and other crystals with few anions or none in our tests, it missed measured formation enthalpies by 0.05 eV per atom and volumes by 1.5% on average. Its competing phases and elements may have used any of our builds. Put on one zero, their energies agreed within 0.13 meV per atom in nine of ten, but about one magnetic run in fifty ended in another state."}, "notes": ["A learned potential took the relaxation's first steps, and DFT finished it. No distortion of lower symmetry was looked for, except any that an order of spins or orbitals brings, so the crystal may be unstable against one.", "The values with spin–orbit coupling rest on a further run, with no atom moved. All the others leave it out. In our tests on six compounds, our DFT code and VASP differed by 0.01 eV per atom on average in the coupling's effect on the formation energy.", "The hull is built from a list of measured and predicted phases of these elements, in the same method. Most of those were relaxed by a learned potential and then loosely by DFT, which in a few left the potential's cell as it was.", "In our tests the cohesive energies of 22 transition metals missed by 0.4 eV per atom on average, and a compound carries its elements' errors in proportion.", "The states at the Fermi level are averaged over about 0.1 eV.", "A label such as Pt1 counts that element's sites, in the structure's order.", "The formation energy is relative to fcc Pt, tetragonal In and fcc Al.", "Our list of phases has no other structure of this formula, so none was compared."], "values": {"formation_energy_eV_per_atom": -0.527, "energy_above_hull_meV_per_atom": 7, "cohesive_energy_eV_per_atom": 5.49, "band_gap_eV": 0.0, "states_at_fermi_level_per_eV_per_atom": 0.71, "unenhanced_sommerfeld_coefficient_mJ_per_K2_per_mol_of_atoms": 1.66, "density_g_per_cm3": 17.75, "volume_Å3_per_atom": 15.69, "magnetic_order": "none", "formation_energy_with_spin_orbit_eV_per_atom": -0.495, "band_gap_with_spin_orbit_eV": 0.0, "states_at_fermi_level_with_spin_orbit_per_eV_per_atom": 0.66, "dimensions_of_bonding": 3, "is_polar": false, "nearest_neighbours_Å": {"Pt–Al": 2.73, "Pt–Pt": 2.73, "Pt–In": 2.81}, "neighbours": {"Pt1": "8 Pt at 2.73 Å and 4 Al at 2.81 Å [cuboctahedron]", "Pt2": "8 Pt (4 at 2.81 and 4 at 2.85 Å) and 4 In at 2.84 Å [cuboctahedron]", "Pt3": "4 In at 2.81 Å and 8 Pt (4 at 2.85 and 4 at 2.86 Å) [cuboctahedron]", "Pt4": "8 Pt (2 at 2.73, 4 at 2.81 and 2 at 2.86 Å), 2 Al at 2.73 Å and 2 In at 2.87 Å [cuboctahedron]", "In": "12 Pt (4 at 2.81, 4 at 2.84 and 4 at 2.87 Å) [cuboctahedron]", "Al": "12 Pt (8 at 2.73 and 4 at 2.81 Å) [cuboctahedron]"}, "shortest_distances_of_other_pairs_Å": {"In–Al": 3.94, "In–In": 3.97, "Al–Al": 3.97}, "lowest_mixture_of_other_formulas": [{"formula": "Pt3In", "space_group": "Pm-3m", "share_of_atoms": 0.667, "formation_energy_eV_per_atom": -0.433, "structure_is_from": "the Materials Project"}, {"formula": "Pt3Al", "space_group": "P4/mbm", "share_of_atoms": 0.333, "formation_energy_eV_per_atom": -0.736, "structure_is_from": "the Materials Project"}], "energy_above_that_mixture_meV_per_atom": 7}, "structure": {"cell": {"a": 3.972, "c": 11.937}, "sites": [["Pt", "1a", 0, 0, 0], ["Pt", "2e", 0, 0.5, 0.5], ["Pt", "2g", 0, 0, 0.3284], ["Pt", "4i", 0, 0.5, 0.1565], ["In", "2h", 0.5, 0.5, 0.3304], ["Al", "1c", 0.5, 0.5, 0]], "relaxed_in": "r²SCAN", "before_relaxation": {"source": "a calculated one from the Alexandria database", "space_group": "P4/mmm", "cell": {"a": 4.007, "c": 12.031}, "sites": [["Pt", "1a", 0, 0, 0], ["Pt", "2e", 0, 0.5, 0.5], ["Pt", "2g", 0, 0, 0.3282], ["Pt", "4i", 0, 0.5, 0.1561], ["In", "2h", 0.5, 0.5, 0.3301], ["Al", "1c", 0.5, 0.5, 0]]}}, "notes_on_the_results": {"notes": ["The relaxed crystal is itself among the listed phases, one from Alexandria.", "No lower state came from starting with parallel or opposed spins."]}, "run_times": {"relaxation_and_ground_state": ["The learned potential PET-MAD, first guess at the structure, which DFT may not use (12 atoms): 10 s on 4 vCPUs (AMD EPYC).", "Our DFT code, r²SCAN single point, 13 runs (12 atoms): from 11 s (243 k-points, light settings) to 23 s (243 k-points, spin-polarised, light settings) on 4 vCPUs (AMD EPYC), summing to 3.9 min.", "Our DFT code, r²SCAN single point, 2 runs (12 atoms, 243 k-points, spin-polarised, light settings): 13 to 18 s each on 16 vCPUs (AMD EPYC).", "Our DFT code, r²SCAN relaxation (12 atoms, 196 k-points, 4 steps): 10 s on 16 vCPUs (AMD EPYC).", "Our DFT code, r²SCAN single point with band energies (12 atoms, 256 k-points, bands at 126 k-points): 12 s on 16 vCPUs (AMD EPYC).", "Our DFT code, r²SCAN single point with density of states (12 atoms, 150 k-points, 1,200-point k-mesh for the density of states): 12 s on 16 vCPUs (AMD EPYC).", "Our DFT code, r²SCAN+SOC single point with density of states (12 atoms, 150 k-points, 1,200-point k-mesh for the density of states): 32 s on 16 vCPUs (AMD EPYC).", "Together these used 42 vCPU-minutes."]}}